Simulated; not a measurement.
{"formula": "Ba2B10O17", "space_group": "P-1", "property": "the gap in a hybrid whose exact exchange follows the crystal's screening at every distance", "method": {"name": "a range-separated dielectric-dependent hybrid, starting from the crystal as relaxed in r²SCAN", "program": "dft", "run_in": "DD-RSH-CAM with spin–orbit coupling", "in_general": "DD-RSH-CAM (Chen et al., 2018, Phys. Rev. Materials 2, 073803) has full exact exchange at short range, and at long range a share 1/ε∞, by r²SCAN. Elements beyond Ni bring spin–orbit coupling, except beside some lanthanides. Zero-point motion is omitted. On 37 semiconductors without O or Cu, at measured cells, its mean error was 0.16 eV, and plain HSE06's 0.22. Many oxides' gaps are 0.5 to 1 eV too wide. The DFT code gives the permittivity, the screening and the levels. Our own scripts fit the range, and find the band edges, taking levels between the k-mesh's points from a like hybrid of shorter range.", "caveats": ["DD-RSH-CAM tends to overestimate gaps over 10 eV. In our tests four that it put at 13.7 to 23.7 eV were 0.6 to 2.1 eV too wide, with zero-point motion allowed for."]}, "notes": ["The DFT code calculated the crystal as relaxed in r²SCAN, with no atom moved, and made its orbitals self-consistent in the dielectric-dependent hybrid DD-RSH-CAM. Here its share of exact exchange falls from 100% at short range to 37.0% at long range, and the rest is PBE's. The share is half way down when two electrons are 0.34 Å apart.", "DD-RSH-CAM tends to overestimate gaps over 10 eV. In our tests four that it put at 13.7 to 23.7 eV were 0.6 to 2.1 eV too wide, with zero-point motion allowed for."], "values": {"band_gap_by_DD-RSH-CAM_in_eV": 10.15, "excess_of_the_least_direct_gap_over_the_band_gap_by_DD-RSH-CAM_in_eV": 0.08, "electronic_permittivity_by_r²SCAN": 2.7, "inverse_range_of_the_screening_in_Å⁻¹": 1.42}, "structure": {"cell": {"a": 6.732, "b": 9.926, "c": 10.116, "alpha": 76.09, "beta": 82.74, "gamma": 72.88}, "sites": [["Ba", "2i", 0.2279, 0.4775, 0.2097], ["Ba", "2i", 0.2477, 0.0219, 0.278], ["B", "2i", 0.0142, 0.7686, 0.4742], ["B", "2i", 0.1356, 0.2497, 0.9798], ["B", "2i", 0.2164, 0.7069, 0.8839], ["B", "2i", 0.2365, 0.5045, 0.5308], ["B", "2i", 0.247, 0.1071, 0.6979], ["B", "2i", 0.2698, 0.9905, 0.9532], ["B", "2i", 0.2727, 0.7991, 0.6299], ["B", "2i", 0.3008, 0.3894, 0.7828], ["B", "2i", 0.3577, 0.2436, 0.4765], ["B", "2i", 0.5038, 0.729, 0.0108], ["O", "2i", 0.0509, 0.1337, 0.6602], ["O", "2i", 0.0706, 0.6654, 0.9774], ["O", "2i", 0.1343, 0.0976, 0.0087], ["O", "2i", 0.121, 0.6242, 0.4482], ["O", "2i", 0.1603, 0.3117, 0.8327], ["O", "2i", 0.1564, 0.7767, 0.7538], ["O", "2i", 0.1668, 0.2311, 0.4301], ["O", "2i", 0.1674, 0.8293, 0.5153], ["O", "2i", 0.2491, 0.498, 0.6675], ["O", "2i", 0.2949, 0.2629, 0.0552], ["O", "2i", 0.3216, 0.0087, 0.8155], ["O", "2i", 0.3642, 0.8659, 0.0396], ["O", "2i", 0.3462, 0.3953, 0.4693], ["O", "2i", 0.3976, 0.1577, 0.6145], ["O", "2i", 0.4157, 0.6702, 0.9194], ["O", "2i", 0.4742, 0.8022, 0.6258], ["O", "2i", 0.469, 0.374, 0.8519]], "relaxed_in": "r²SCAN", "starting_structure": "a measured one from the Crystallography Open Database"}, "notes_on_the_results": {"notes": ["The share at long range is the inverse of the electronic permittivity, which by perturbation theory in r²SCAN is 2.70, the mean of the principal values 2.58, 2.70 and 2.83.", "The inverse range, μ = 1.42 Å⁻¹, is fitted to the screening, as calculated at 1424 wavevectors in the random-phase approximation on r²SCAN's bands.", "Band gap in DD-RSH-CAM, with spin–orbit coupling: 10.15 eV, indirect, from the zone-boundary point k = (0.5, 0, 0) to Γ. The least direct gap is 10.23 eV, at Γ. Without the coupling the band gap is the same. The change that the coupling makes was found on a coarser k-mesh. Here k is in the reciprocal axes of the conventional cell."]}, "run_times": {"this_calculation": ["r²SCAN DFPT permittivity and Born charges with their ground state (58 atoms, 18 k-points, further k-points of its own for the field's response): 73 s on 16 vCPUs (AMD EPYC).", "RPA@r²SCAN dielectric matrix at one q-point with its ground state (58 atoms, 2 k-points, 2,611 empty bands, 100 eV screening cutoff): 3.6 min on 16 vCPUs (AMD EPYC).", "DD-RSH-CAM single point (58 atoms, 12 k-points): 2.8 min on 32 vCPUs (Intel Xeon).", "DD-RSH-CAM single point (58 atoms, 8 k-points): 3.4 min on 16 vCPUs (AMD EPYC).", "DD-RSH-CAM's screened stand-in single point with band energies (58 atoms, 12 k-points, bands at 7 k-points): 3.8 min on 32 vCPUs (AMD EPYC).", "DD-RSH-CAM's screened stand-in single point with band energies (58 atoms, 8 k-points, bands at 5 k-points): 5.4 min on 16 vCPUs (AMD EPYC).", "r²SCAN+SOC single point with band energies (58 atoms, 12 k-points, with a search for the band edges over many further k-points): 66 s on 16 vCPUs (AMD EPYC).", "DD-RSH-CAM+SOC single point (58 atoms, 8 k-points): 27 min on 32 vCPUs (AMD EPYC).", "Together these used 22 vCPU-hours."]}}